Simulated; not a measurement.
{"formula": "NaLi2AsO4", "space_group": "Pmn2_1", "property": "Seebeck coefficient against doping and temperature", "of": {"carriers": "electrons"}, "method": {"name": "Boltzmann equation at a constant relaxation time, on HSE06's bands with spin–orbit coupling, as our own script fitted them to its levels and r²SCAN's", "program": "The DFT code and BoltzTraP2 26.3.1", "known_error": "In our only tests with gaps over 1 eV in r²SCAN, on three oxides and TiCoSb, whose gaps reach 2.2 eV, it fell short of all 14 measured coefficients, typically by a third."}, "notes": ["BoltzTraP2 interpolated the bands from 116 k-points that symmetry leaves distinct, and misses further points near the edges by about 2 meV.", "Each mass is that of one parabolic band with as many electrons and the same conductivity or Seebeck coefficient.", "The values without an axis are for grains of all orientations side by side.", "While one sign of carrier conducts, the coefficient depends on how the relaxation time changes with energy, and not on its length. The second set of values has scattering in proportion to the density of states, which in doped crystals missed measurements by more, nearly always falling short, and sometimes had the wrong sign.", "The highest power factor is sought among the dopings of 10¹⁷ to 10²¹ per cm³ that give the coefficient the carriers' own sign, and leave the Fermi level within 0.5 eV of the gap.", "Doping only moves the Fermi level in the static crystal's bands, which is crude at 10²¹ per cm³. Phonon drag and polarons are left out, and whether the crystal can be so doped or so heated isn't calculated.", "The remaining notes are on the crystal's structure and ground state.", "The gap in r²SCAN is typically 20 to 30% too narrow, by our tests."], "caution": "Some of these results are doubtful; see the notes after them.", "structure": {"cell": {"a": 6.999, "b": 5.174, "c": 5.025}, "sites": [["Na", "2a", 0, 0.2149, 0], ["Li", "4b", 0.2497, 0.3209, 0.4847], ["As", "2a", 0, 0.8105, 0.4751], ["O", "2a", 0, 0.1332, 0.5384], ["O", "2a", 0, 0.7691, 0.1399], ["O", "4b", 0.1977, 0.6722, 0.6044]], "relaxed_in": "r²SCAN", "starting_structure": "a calculated one from the Materials Project"}, "values": {"net_doping_per_cm3": [1e+18, 1e+19, 1e+20, 1e+21], "seebeck_coefficient_microvolt_per_K": {"300 K": [-408, -217, -71, null], "600 K": [-498, -302, -127, null], "900 K": [-552, -355, -170, null]}, "seebeck_coefficient_with_scattering_by_density_of_states_microvolt_per_K": {"300 K": [-358, -173, -46, null], "600 K": [-449, -255, -90, null], "900 K": [-501, -305, -126, null]}, "seebeck_coefficient_by_axis_microvolt_per_K": {"a": {"300 K": [-408, -217, -71, null], "600 K": [-498, -302, -127, null], "900 K": [-552, -355, -170, null]}, "b": {"300 K": [-407, -216, -71, null], "600 K": [-498, -302, -127, null], "900 K": [-551, -354, -170, null]}, "c": {"300 K": [-408, -217, -71, null], "600 K": [-498, -302, -128, null], "900 K": [-552, -355, -170, null]}}, "conductivity_over_relaxation_time_1e18_per_ohm_m_s": {"300 K": [0.054, 0.54, 5.2, null], "600 K": [0.052, 0.52, 5.1, null], "900 K": [0.051, 0.51, 5.0, null]}, "conductivity_over_relaxation_time_by_axis_1e18_per_ohm_m_s": {"a": {"300 K": [0.052, 0.52, 5.0, null], "600 K": [0.051, 0.51, 4.9, null], "900 K": [0.049, 0.49, 4.8, null]}, "b": {"300 K": [0.055, 0.55, 5.3, null], "600 K": [0.054, 0.54, 5.2, null], "900 K": [0.052, 0.52, 5.1, null]}, "c": {"300 K": [0.054, 0.54, 5.2, null], "600 K": [0.053, 0.52, 5.1, null], "900 K": [0.051, 0.51, 5.0, null]}}, "fermi_level_above_the_conduction_band_bottom_eV": {"300 K": [-0.06, 0.01, 0.15, null], "600 K": [-0.17, -0.04, 0.13, null], "900 K": [-0.3, -0.12, 0.1, null]}, "conductivity_mass_in_electron_masses": {"300 K": [0.52, 0.53, 0.55, null], "600 K": [0.54, 0.54, 0.56, null], "900 K": [0.55, 0.55, 0.57, null]}, "seebeck_mass_in_electron_masses": {"300 K": [0.51, 0.51, 0.52, null], "600 K": [0.52, 0.52, 0.52, null], "900 K": [0.52, 0.52, 0.53, null]}, "highest_power_factor_over_relaxation_time_1e10_W_per_m_K2_s": {"300 K": 3.0, "600 K": 8.2, "900 K": 15}, "doping_at_that_power_factor_per_cm3": {"300 K": 3e+19, "600 K": 9e+19, "900 K": 2e+20}, "seebeck_coefficient_at_that_power_factor_microvolt_per_K": {"300 K": -130, "600 K": -135, "900 K": -136}, "gap_of_these_bands_eV": 6.15}, "ground_state": {"method": "r²SCAN", "program": "dft", "energy_above_hull_meV_per_atom": 0, "magnetic_order": "none"}, "notes_on_the_results": {"notes": ["The bands are r²SCAN's, corrected by a fit to HSE06's own levels at 41 k-points. Near the edges the fit misses a point that is left out of it by about 4 meV, on average.", "The bands have a gap of 6.15 eV, against a gap of 4.94 eV in r²SCAN with spin–orbit coupling.", "Within 0.3 eV of their bottom, the conduction bands have minima at Γ (one valley).", "A null Seebeck coefficient at one doping is where the Fermi level would lie over 0.5 eV beyond the gap, which wasn't calculated."]}, "run_times": {"this_property": ["r²SCAN+SOC single point with band energies, 4 runs (16 atoms, 72 k-points): from 12 s (bands at 10 k-points) to 28 s (bands at 29 k-points) on 16 vCPUs (AMD EPYC), summing to 82 s.", "Gaussian-process model of a hybrid's correction to the bands, 3 runs: 1 s each on 4 vCPUs (AMD EPYC), summing to 3 s.", "HSE06+SOC single point with band energies, 2 runs (16 atoms, 24 k-points, light settings): 80 s (bands at 13 k-points) and 2.2 min (bands at 18 k-points) on 16 vCPUs (AMD EPYC).", "BoltzTraP2, band interpolation and Boltzmann transport (16 atoms, 26 bands, 116 irreducible k-points): 8 s on 4 vCPUs (AMD EPYC).", "BoltzTraP2, band interpolation and search for valleys (16 atoms, 26 bands, 116 irreducible k-points): 3 s on 4 vCPUs (AMD EPYC).", "Together these used 80 vCPU-minutes."]}}